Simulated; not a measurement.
{"subject": "Diffusion of one W adatom on one layer of pseudomorphic Cu on Ta(110)", "series": ["Adatoms on one layer of pseudomorphic Cu on Ta(110), in which the adatom changes", "W adatoms on Ta(110), with a pseudomorphic cap beneath them, in which the cap changes"], "substrate": "The cell has Cu₁₆Ta₄₈ and one adatom, in 11.41 × 11.41 Å at 109°, and is 22.5 Å high. It was cut from the bcc crystal (a = 3.294 Å in r²SCAN+rVV10), with close-packed rows along x, and its lowest 32 atoms are held. The added element's arrangement is a chosen model, begun on the sites that continue the metal's own stacking, and wasn't compared with others, such as mixed, clustered or misfitted ones. The clean slab was relaxed in each semilocal method, also from one random shake, which found nothing lower by over 0.02 eV. No other reconstruction was tried, whatever the real face does.", "method": {"r²SCAN+rVV10": "Plane-wave PAW in the DFT code, with a cutoff of 450 eV (the middle of a smooth one), 3 × 3 k-points centred on Γ, Gaussian smearing of 0.15 eV extrapolated to zero, and a dipole correction. Spin is collinear, with a free moment. Each site and saddle is converged to 0.03 eV/Å on DFT's own forces, and each saddle's DFT curvature along its path is negative or nearly zero, unless a doubt says otherwise. Forces had an SCF tolerance of 1e-6 eV an atom, which is looser than the default. Each energy had the default, and the program's search for lower electronic states.", "PBEsol": "Converged in the same way at its own lattice constant (-0.4%), with a cutoff of 420 eV. Its points began at r²SCAN+rVV10's, and it had no search of its own for other sites or paths.", "RPBE": "Converged in the same way at its own lattice constant (+1.4%), with a cutoff of 420 eV. Its points began at r²SCAN+rVV10's, and it had no search of its own for other sites or paths.", "search": "The learned potential PET-MAD-S v1.6.0 and then PET-OMat-S v1.0.0, corrected to this case's 10 r²SCAN+rVV10 points, proposed the structures. From 6 unlike places it found 0 sites and traced 0 paths between sites. Exchange with the surface's atoms isn't covered. Every energy here is DFT's, but which sites a saddle joins, and the stability of each point in other directions, rest on that corrected potential.", "left_out": "The energies have no zero-point or thermal part, and no spin–orbit coupling. The cell is neutral, and the surface has no defects but those named."}, "known_errors": ["No measurement on a strained, capped, alloyed or partly covered metal was compared. Against 87 measured barriers on flat faces, mostly of metals, r²SCAN+rVV10's median error is 26% (0.08 eV), more often too high than too low, which misses our mark of 20%. Between cases that share an adatom or a substrate and differ by over 0.1 eV, it has the right order in 169 of 186 pairs, with a mean error of 47% of the mean difference. The measurements have errors too, and those of different laboratories sometimes differ severalfold. On the 67 that all three have, the median errors are 25% in r²SCAN+rVV10, 26% in PBEsol and 19% in RPBE.", "Against 26 measured adsorption energies of metal atoms, nearly all on metals, r²SCAN+rVV10's median error is 26% (0.53 eV; always guessing the measured median gives 15%), and it binds too strongly in 21. That misses our mark of 10%.", "A harder search from other starts, begun on another potential, was made for 24 random cases of this sort. It changed none of 31 barriers by over 0.03 eV, and 2 more had a value in only one of the searches. Rearranged structures are only met by chance, and it met one over 0.1 eV below the usual search's lowest in 1 of those cases. In one its lowest site was 1.6 eV (20%) higher.", "In 15 random cases on flat metals, two more layers with a finer k-mesh and more vacuum changed barriers by a mean of 0.01 eV (2% of their mean size) and at most 0.03 eV, and adsorption energies by a mean of 0.04 eV (1% or less of their mean size) and at most 0.14 eV. In 1 case the larger cell gave no barrier. In one more the two cells' lowest sites were unlike structures, 2.8 eV apart.", "In 11 random cases on flat metals, a wider cell changed barriers by a mean of 0.01 eV (3% of their mean size) and at most 0.07 eV, and adsorption energies by a mean of 0.04 eV (1% of their mean size) and at most 0.11 eV. In one more the two cells' lowest sites were unlike structures, 1.1 eV apart."], "meanings": "An adsorption energy is from the clean slab and the free atom, and is negative where the atom binds. A barrier for hopping is the highest saddle on the lowest route that was found from the adatom's lowest site to a copy of it, less that site's energy. A structure counts as rearranged, and not as a site, if an atom of the slab has left its place, or if the adatom lies over 2 Å below where it would touch the slab from above (by covalent radii).", "energies_eV": {"adsorption energy in the rearranged structure": {"r²SCAN+rVV10": -7.184, "PBEsol": -8.038, "RPBE": -6.254}}, "not_found": ["r²SCAN+rVV10 has no barrier for hopping in the easiest direction, as the starts that were followed sank or reacted on the learned potential. That is no proof that DFT has no site on the surface."], "agreement_between_methods": ["They agree on the sign of each energy that more than one of them gives."], "sites_and_saddles_in_r²SCAN+rVV10": {"rearranged structure": {"nearest_neighbours_A": "1 Ta at 2.55, 1 Ta at 2.57, 1 Cu at 2.70, 1 Cu at 2.71, 2 Cu at 2.78, 1 Cu at 2.80, 1 Ta at 2.97, 1 Ta at 3.05", "height_over_the_clean_slab's_outermost_atom_A": -0.05, "most_displaced_atom_of_the_slab": "Cu, by 2.87 Å, with its neighbours 1 Cu at 2.37, 1 Ta at 2.51, 1 Cu at 2.52, 1 Cu at 2.54, 1 Cu at 2.68, 1 W at 2.78, 1 Ta at 2.95 Å", "adatom's_Bader_charge_e": -0.27, "adatom's_Hirshfeld_moment_muB": 0.0, "change_in_the_work_function_eV": 0.3, "atoms_around_the_adatom_A": "W 0.00 0.00 0.00; Ta 0.87 1.28 -2.02; Ta -1.03 -1.35 -1.93; Cu -0.92 2.54 0.12; Cu 0.73 -2.60 0.10; Cu 2.77 -0.13 0.11; Cu 1.74 2.17 0.16; Cu -2.79 -0.10 0.07; Ta 1.81 -1.36 -1.92; Ta -1.97 1.33 -1.91; Cu -1.93 -2.84 0.05"}}, "clean_surface": {"work_function_eV": {"r²SCAN+rVV10": 3.74, "PBEsol": 3.87, "RPBE": 3.55}, "top_layer's_d_band_centre_from_the_Fermi_level_eV": {"r²SCAN+rVV10": {"Cu": -2.91}}}, "free_atom": {"moment_muB": {"r²SCAN+rVV10": 6.0, "PBEsol": 6.0, "RPBE": 6.0}, "note": "Each is that method's lowest state, while the real atom has 4 unpaired electrons (by ASE's table)."}, "run_times": ["r²SCAN+rVV10 relaxation of a bulk metal in the DFT code (1 atoms): 12 s on 8 vCPUs (AMD EPYC).", "r²SCAN+rVV10 relaxation of a clean slab (64 atoms): 1,079 s on 16 vCPUs (AMD EPYC).", "search for sites and paths on the learned potential PET-MAD-S v1.6.0 (65 atoms): 123 s on 8 vCPUs (AMD EPYC).", "r²SCAN+rVV10 single points that steer the search in the DFT code, 4 runs (65 atoms): 537 to 1,783 s each on 16 vCPUs (AMD EPYC, Intel Xeon, Intel Xeon 6975P-C, Intel Xeon Platinum 8488C).", "search for sites and paths on the learned potential PET-OMat-S v1.0.0, corrected to the DFT points so far, 3 runs (65 atoms): 24 to 82 s each on 8 vCPUs (AMD EPYC, Intel Xeon).", "r²SCAN+rVV10 points that settle a minimum, and its search for lower states, in the DFT code (65 atoms): 1,604 s on 16 vCPUs (AMD EPYC).", "r²SCAN+rVV10 single point of a clean slab, with the search for lower states, in the DFT code (64 atoms): 876 s on 16 vCPUs (AMD EPYC).", "r²SCAN+rVV10 states of a free atom in the DFT code (1 atoms): 31 s on 8 vCPUs (AMD EPYC).", "PBEsol relaxation of a bulk metal in the DFT code (1 atoms): 8 s on 8 vCPUs (AMD EPYC).", "PBEsol relaxation of a clean slab, 2 runs (64 atoms): 36 to 366 s each on 16 vCPUs (AMD EPYC).", "PBEsol single point of a clean slab, with the search for lower states, in the DFT code (64 atoms): 456 s on 16 vCPUs (AMD EPYC).", "PBEsol states of a free atom in the DFT code (1 atoms): 13 s on 8 vCPUs (AMD EPYC).", "PBEsol points that settle a minimum, and its search for lower states, in the DFT code (65 atoms): 640 s on 16 vCPUs (Intel Xeon).", "RPBE relaxation of a bulk metal in the DFT code (1 atoms): 9 s on 8 vCPUs (AMD EPYC).", "RPBE relaxation of a clean slab, 2 runs (64 atoms): 37 to 420 s each on 16 vCPUs (AMD EPYC).", "RPBE single point of a clean slab, with the search for lower states, in the DFT code (64 atoms): 1,485 s on 16 vCPUs (Intel Xeon).", "RPBE states of a free atom in the DFT code (1 atoms): 13 s on 8 vCPUs (AMD EPYC).", "RPBE points that settle a minimum, and its search for lower states, in the DFT code (65 atoms): 2,077 s on 16 vCPUs (Intel Xeon)."]}